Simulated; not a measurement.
{"formula": "Sc2Sn3", "space_group": "Fdd2", "property": "electric field gradients and quadrupole couplings", "method": {"name": "r²SCAN", "program": "dft", "known_error": "In our tests on 74 crystals, 83 quadrupole couplings of various elements lay typically 10% from the measured ones, and within 25% four times in five, though small ones can be far off."}, "notes": ["The gradients are for atoms at rest. Vzz is the tensor's principal value of largest size. A coupling is the size of eQVzz/h, for the isotope's tabulated quadrupole moment Q (Stone, IAEA, INDC(NDS)-0833, 2021). A site's number counts its element's sites in the structure's order.", "Spin–orbit coupling is left out, which can move the gradients at and beside Sn. In our tests it moved some heavy elements' by next to nothing, and Bi's in Bi₂Se₃ by over half."], "caution": "Some of these results are doubtful; see the notes after them.", "values": {"sites": {"Sc": {"Vzz_1e21_V_per_m2": -0.97, "asymmetry": 0.83, "Vzz_axis": "at 64° to its shortest bond (to Sn)", "isotope": "45Sc", "quadrupole_coupling_size_MHz": 5.17, "highest_NQR_line_MHz": 1.03}, "Sn1": {"Vzz_1e21_V_per_m2": 21.8, "asymmetry": 0.52}, "Sn2": {"Vzz_1e21_V_per_m2": -21.7, "asymmetry": 0.33}}}, "structure": {"cell": {"a": 10.454, "b": 14.968, "c": 5.942}, "sites": [["Sc", "16b", 0.0323, 0.1959, 0], ["Sn", "8a", 0, 0, 0.0539], ["Sn", "16b", 0.0552, 0.103, 0.5324]], "relaxed_in": "r²SCAN", "starting_structure": "a calculated one from the Alexandria database"}, "ground_state": {"method": "r²SCAN", "program": "dft", "energy_above_hull_meV_per_atom": 84, "magnetic_order": "none"}, "notes_on_the_results": {"notes": ["At Sn1 and Sn2, a coarser mesh of k-points may change the gradient by up to a quarter, or by 0.04 × 10²¹ V/m² where it is small.", "Where the asymmetry is near 1, Vzz's sign and axis say little."]}, "run_times": {"this_property": ["r²SCAN single point with electric field gradients, 2 runs (10 atoms): 26 s (864 k-points) and 41 s (2,025 k-points) on 16 vCPUs (AMD EPYC)."]}}